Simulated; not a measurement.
{"formula": "VWRu2", "space_group": "P4/mmm", "property": "plasma frequency and Fermi velocity", "method": {"name": "r²SCAN", "program": "The DFT code and BoltzTraP2 26.3.1", "known_error": "In our tests on 28 metals, its plasma frequencies missed the measured ones by 13% in the median and were mostly too high, most of all in the magnets Fe and FeSn, at 1.7 and 2.6 times the measured."}, "notes": ["BoltzTraP2 interpolated the bands from 780 irreducible k-points. The sums over the Fermi surface are at 300 K, without spin–orbit coupling. The plasma frequency is Drude's, unscreened. All electrons are taken to have one mean free path λ, which isn't calculated. Correlations that make electrons heavier are left out."], "values": {"plasma_frequency_eV": 4.99, "rms_fermi_velocity_1e5_m_per_s": 4.91, "resistivity_times_mean_free_path_1e-16_ohm_m2": 11.3, "lowest_plasma_frequency_eV": 3.44, "highest_plasma_frequency_eV": 5.6, "resistivity_times_mean_free_path_along_best_axis_1e-16_ohm_m2": 9.3, "resistivity_times_mean_free_path_along_worst_axis_1e-16_ohm_m2": 20.1}, "structure": {"cell": {"a": 2.871, "c": 6.827}, "sites": [["V", "1a", 0, 0, 0], ["W", "1b", 0, 0, 0.5], ["Ru", "2h", 0.5, 0.5, 0.2187]], "relaxed_in": "r²SCAN", "starting_structure": "a calculated one from the Alexandria database"}, "ground_state": {"method": "r²SCAN", "program": "dft", "energy_above_hull_meV_per_atom": 88, "magnetic_order": "none"}, "notes_on_the_results": {"notes": ["The plasma frequency is 5.60 eV in the ab plane and 3.44 along c, with a root mean square of 4.99. On their own k-mesh, these sums have 0.56 states per eV and atom at the Fermi level.", "The resistivity times λ is 9.30 × 10⁻¹⁶ Ω m² in the ab plane and 20.1 along c, with a harmonic mean of 11.3."]}, "run_times": {"this_property": ["r²SCAN single point with band energies, 5 runs (4 atoms, 768 k-points): from 8 s (bands at 135 k-points) to 22 s (bands at 780 k-points) on 4 vCPUs, summing to 69 s.", "BoltzTraP2, band interpolation and Boltzmann transport, 3 runs (4 atoms, 7 bands): from 14 s (324 irreducible k-points) to 19 s (780 irreducible k-points) on 4 vCPUs (Intel Xeon), summing to 50 s.", "Together these used 7.9 vCPU-minutes."]}}